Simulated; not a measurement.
{"series": "Competing phases: rutile TiO₂ with n times 1 Y for Ti and 1 Sb for Ti, in the lowest arrangement found, stress-free", "what_changes": "the share", "about": "These values are gathered from the members' own records, and the series may have further members that aren't given here. A pair of members is compared in the methods that have both. The methods disagree on it if two put it in opposite orders, each by more than any stated margin, and it's otherwise too close to tell if one is within that margin. Signs are counted likewise. A percentage is null where the mean size is within the margin. Agreement between methods doesn't show that they're right.", "quantities": [{"quantity": "the anatase phase's energy over the rutile one's, in meV per formula unit", "methods_and_checks": [{"for": ["n = 0"], "about": "DFT in VASP at 0 K, in small ordered cells, from structures that the learned potential PET-MAD proposed. Each functional has its own relaxations, but for HSE06, which is on the r²SCAN+rVV10 structures. Of the checks against measurements that bear on such cells, r²SCAN+rVV10 passed none and missed 1, as the members' records say. Every method here puts undoped anatase, brookite and α-PbO₂-type TiO₂ below rutile, though all three are measured to lie above it."}, {"for": ["n = 1 in 16 formula units, Ti₁₄YSbO₃₂", "n = 1 in 8 formula units, Ti₆YSbO₁₆"], "about": "DFT in VASP at 0 K, in small ordered cells, from structures that the learned potential PET-MAD proposed. Each functional has its own relaxations, but for HSE06, which is on the r²SCAN+rVV10 structures. Of the checks against measurements that bear on such cells, r²SCAN+rVV10 passed none and missed 1, as the members' records say. A doped cell is one arrangement in one shape of cell, either of which can decide the sign of a change. Every method here puts undoped anatase, brookite and α-PbO₂-type TiO₂ below rutile, though all three are measured to lie above it."}], "members": [{"member": "n = 0", "r²SCAN+rVV10": -4.3, "PBEsol": -62.8, "LDA": -34.6, "HSE06": -91.3}, {"member": "n = 1 in 16 formula units, Ti₁₄YSbO₃₂", "r²SCAN+rVV10": 25.1, "PBEsol": -39.0, "LDA": -8.2, "HSE06": -67.0}, {"member": "n = 1 in 8 formula units, Ti₆YSbO₁₆", "note": "As the cell repeats, its added Sb and Y atoms form endless sheets of sites under 4.7 Å apart.", "r²SCAN+rVV10": 34.5, "PBEsol": -18.7, "LDA": 7.5, "HSE06": -53.9}], "agreement": {"margin": 1.5, "all methods": {"on_each_member's_sign": {"agree": 1, "disagree": 2}, "on_each_pair's_order": {"agree": 3, "disagree": 0}}, "PBEsol against r²SCAN+rVV10": {"on_each_member's_sign": {"agree": 1, "disagree": 2}, "on_each_pair's_order": {"agree": 3, "disagree": 0}, "mean_difference": -58.6, "mean_absolute_difference_as_percent_of_the_mean_size": 275.1, "mean_absolute_difference_in_changes_between_members_as_percent_of_their_mean_size": 28.1}, "LDA against r²SCAN+rVV10": {"on_each_member's_sign": {"agree": 2, "disagree": 1}, "on_each_pair's_order": {"agree": 3, "disagree": 0}, "mean_difference": -30.2, "mean_absolute_difference_as_percent_of_the_mean_size": 141.8, "mean_absolute_difference_in_changes_between_members_as_percent_of_their_mean_size": 16.2}, "HSE06 against r²SCAN+rVV10": {"on_each_member's_sign": {"agree": 1, "disagree": 2}, "on_each_pair's_order": {"agree": 3, "disagree": 0}, "mean_difference": -89.2, "mean_absolute_difference_as_percent_of_the_mean_size": 418.6, "mean_absolute_difference_in_changes_between_members_as_percent_of_their_mean_size": 13.1}}}, {"quantity": "the α-PbO₂-type phase's energy over the rutile one's, in meV per formula unit", "methods_and_checks": [{"for": ["n = 0"], "about": "DFT in VASP at 0 K, in small ordered cells, from structures that the learned potential PET-MAD proposed. Each functional has its own relaxations, but for HSE06, which is on the r²SCAN+rVV10 structures. Of the checks against measurements that bear on such cells, r²SCAN+rVV10 passed none and missed 1, as the members' records say. Every method here puts undoped anatase, brookite and α-PbO₂-type TiO₂ below rutile, though all three are measured to lie above it."}, {"for": ["n = 1 in 16 formula units, Ti₁₄YSbO₃₂", "n = 1 in 8 formula units, Ti₆YSbO₁₆"], "about": "DFT in VASP at 0 K, in small ordered cells, from structures that the learned potential PET-MAD proposed. Each functional has its own relaxations, but for HSE06, which is on the r²SCAN+rVV10 structures. Of the checks against measurements that bear on such cells, r²SCAN+rVV10 passed none and missed 1, as the members' records say. A doped cell is one arrangement in one shape of cell, either of which can decide the sign of a change. Every method here puts undoped anatase, brookite and α-PbO₂-type TiO₂ below rutile, though all three are measured to lie above it."}], "members": [{"member": "n = 0", "r²SCAN+rVV10": -26.6, "PBEsol": -22.4, "LDA": -28.5, "HSE06": -6.2}, {"member": "n = 1 in 16 formula units, Ti₁₄YSbO₃₂", "r²SCAN+rVV10": -47.6, "PBEsol": -42.0, "LDA": -50.0, "HSE06": -28.8}, {"member": "n = 1 in 8 formula units, Ti₆YSbO₁₆", "note": "As the cell repeats, its added Sb and Y atoms form endless sheets of sites under 4.7 Å apart.", "r²SCAN+rVV10": -68.0, "PBEsol": -56.4, "LDA": -73.7, "HSE06": -39.5}], "agreement": {"margin": 1.5, "all methods": {"on_each_member's_sign": {"agree": 3, "disagree": 0}, "on_each_pair's_order": {"agree": 3, "disagree": 0}}, "PBEsol against r²SCAN+rVV10": {"on_each_member's_sign": {"agree": 3, "disagree": 0}, "on_each_pair's_order": {"agree": 3, "disagree": 0}, "mean_difference": 7.13, "mean_absolute_difference_as_percent_of_the_mean_size": 15.0, "mean_absolute_difference_in_changes_between_members_as_percent_of_their_mean_size": 17.9}, "LDA against r²SCAN+rVV10": {"on_each_member's_sign": {"agree": 3, "disagree": 0}, "on_each_pair's_order": {"agree": 3, "disagree": 0}, "mean_difference": -3.33, "mean_absolute_difference_as_percent_of_the_mean_size": 7.0, "mean_absolute_difference_in_changes_between_members_as_percent_of_their_mean_size": 9.2}, "HSE06 against r²SCAN+rVV10": {"on_each_member's_sign": {"agree": 3, "disagree": 0}, "on_each_pair's_order": {"agree": 3, "disagree": 0}, "mean_difference": 22.6, "mean_absolute_difference_as_percent_of_the_mean_size": 47.6, "mean_absolute_difference_in_changes_between_members_as_percent_of_their_mean_size": 23.4}}}]}